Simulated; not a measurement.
{"formula": "SrH4P2O6", "space_group": "P-1", "property": "Seebeck coefficient against doping and temperature", "of": {"carriers": "holes"}, "method": {"name": "Boltzmann equation at a constant relaxation time, on HSE06's bands with spin–orbit coupling, as our own script fitted them to its levels and r²SCAN's", "program": "The DFT code and BoltzTraP2 26.3.1", "known_error": "In our only tests with gaps over 1 eV in r²SCAN, on three oxides and TiCoSb, whose gaps reach 2.2 eV, it fell short of all 14 measured coefficients, typically by a third."}, "notes": ["BoltzTraP2 interpolated the bands from 294 k-points that symmetry leaves distinct, and misses further points near the edges by about 2 meV.", "Each mass is that of one parabolic band with as many holes and the same conductivity or Seebeck coefficient.", "The values without an axis are for grains of all orientations side by side. In so low a symmetry the axes are the conductivity's principal ones, which are found anew at each doping and temperature.", "While one sign of carrier conducts, the coefficient depends on how the relaxation time changes with energy, and not on its length. The second set of values has scattering in proportion to the density of states, which in doped crystals missed measurements by more, nearly always falling short, and sometimes had the wrong sign.", "Doping only moves the Fermi level in the static crystal's bands, which is crude at 10²¹ per cm³. Phonon drag and polarons are left out, and whether the crystal can be so doped or so heated isn't calculated.", "The remaining notes are on the crystal's structure and ground state.", "The gap in r²SCAN+rVV10 is typically 20 to 30% too narrow, by our tests."], "caution": "Some of these results are doubtful; see the notes after them.", "values": {"net_doping_per_cm3": [1e+18, 1e+19, 1e+20, 1e+21], "seebeck_coefficient_microvolt_per_K": {"300 K": [767, 569, 371, 176], "600 K": [825, 627, 428, 230], "900 K": [857, 659, 460, 262]}, "seebeck_coefficient_with_scattering_by_density_of_states_microvolt_per_K": {"300 K": [740, 541, 344, 156], "600 K": [807, 609, 411, 214], "900 K": [842, 644, 445, 247]}, "seebeck_coefficient_by_axis_microvolt_per_K": {"best conducting": {"300 K": [759, 561, 363, 168], "600 K": [814, 615, 417, 218], "900 K": [842, 644, 445, 246]}, "second": {"300 K": [764, 566, 367, 171], "600 K": [827, 629, 431, 234], "900 K": [866, 668, 470, 272]}, "third": {"300 K": [810, 612, 413, 214], "600 K": [858, 659, 461, 260], "900 K": [884, 686, 487, 288]}}, "conductivity_over_relaxation_time_1e18_per_ohm_m_s": {"300 K": [0.0039, 0.039, 0.39, 3.6], "600 K": [0.0028, 0.028, 0.28, 2.6], "900 K": [0.0021, 0.021, 0.21, 2.0]}, "conductivity_over_relaxation_time_by_axis_1e18_per_ohm_m_s": {"best conducting": {"300 K": [0.0073, 0.072, 0.72, 6.4], "600 K": [0.0047, 0.047, 0.47, 4.4], "900 K": [0.0034, 0.034, 0.34, 3.2]}, "second": {"300 K": [0.003, 0.03, 0.29, 2.6], "600 K": [0.002, 0.02, 0.2, 1.9], "900 K": [0.0016, 0.016, 0.16, 1.5]}, "third": {"300 K": [0.0016, 0.016, 0.16, 1.7], "600 K": [0.0015, 0.015, 0.15, 1.5], "900 K": [0.0014, 0.014, 0.14, 1.3]}}, "fermi_level_below_the_valence_band_top_eV": {"300 K": [-0.18, -0.12, -0.06, 0.01], "600 K": [-0.41, -0.29, -0.17, -0.04], "900 K": [-0.65, -0.47, -0.29, -0.11]}, "conductivity_mass_in_electron_masses": {"300 K": [7.2, 7.2, 7.2, 7.9], "600 K": [10, 10, 10, 11], "900 K": [13, 13, 13, 14]}, "seebeck_mass_in_electron_masses": {"300 K": [8.3, 8.3, 8.3, 7.8], "600 K": [6.5, 6.5, 6.5, 6.2], "900 K": [5.6, 5.6, 5.6, 5.4]}, "highest_power_factor_over_relaxation_time_1e10_W_per_m_K2_s": {"300 K": 11, "600 K": 14, "900 K": 14}, "doping_at_that_power_factor_per_cm3": {"300 K": 9e+20, "600 K": 1e+21, "900 K": 1e+21}, "seebeck_coefficient_at_that_power_factor_microvolt_per_K": {"300 K": 182, "600 K": 230, "900 K": 262}, "gap_of_these_bands_eV": 8.42}, "structure": {"cell": {"a": 5.801, "b": 7.171, "c": 7.777, "alpha": 96.42, "beta": 104.84, "gamma": 107.02}, "sites": [["Sr", "2i", 0.1649, 0.2872, 0.4588], ["H", "2i", 0.0895, 0.7305, 0.0809], ["H", "2i", 0.2668, 0.0328, 0.942], ["H", "2i", 0.3481, 0.6045, 0.9469], ["H", "2i", 0.4397, 0.0503, 0.7099], ["P", "2i", 0.1735, 0.7623, 0.2708], ["P", "2i", 0.4511, 0.7259, 0.8377], ["O", "2i", 0.0736, 0.5717, 0.3326], ["O", "2i", 0.0978, 0.928, 0.3506], ["O", "2i", 0.275, 0.1395, 0.0386], ["O", "2i", 0.2891, 0.8567, 0.7847], ["O", "2i", 0.4734, 0.82, 0.3193], ["O", "2i", 0.4862, 0.6018, 0.6842]], "relaxed_in": "r²SCAN+rVV10", "starting_structure": "a measured one from the Crystallography Open Database"}, "ground_state": {"method": "r²SCAN+rVV10", "program": "dft", "energy_above_hull_meV_per_atom": 5, "magnetic_order": "none"}, "notes_on_the_results": {"notes": ["The holes are so heavy that they may hop rather than move in bands, which the calculation assumes.", "The bands are r²SCAN's, corrected by a fit to HSE06's own levels at 40 k-points. Near the edges the fit misses a point that is left out of it by about 6 meV, on average.", "The bands have a gap of 8.42 eV, against a gap of 7.30 eV in r²SCAN with spin–orbit coupling.", "Within 0.3 eV of their top, the valence bands have maxima at the zone-boundary point k = (0, 0, 0.5) (one valley), at a point near k = (0.1, 0.12, 0.04) (2 valleys, 0.16 eV lower), at the zone-boundary point k = (0, 0.5, 0) (one valley, 0.17 eV lower), at the zone-boundary point k = (0, 0.5, 0) (one valley, 0.21 eV lower) and further off at other points. Here k is in the reciprocal axes of the conventional cell. Valleys with a barrier of under 15 meV between them count as one.", "The highest power factor is sought among the dopings of 10¹⁷ to 10²¹ per cm³ that give the coefficient the carriers' own sign, and leave the Fermi level within 0.5 eV of the gap. At 600 and 900 K it is still rising at one of those limits."]}, "run_times": {"this_property": ["r²SCAN single point (26 atoms, 36 k-points): 18 s on 4 vCPUs (AMD EPYC).", "r²SCAN single point (26 atoms, 144 k-points): 14 s on 16 vCPUs (AMD EPYC).", "r²SCAN single point with band energies, 3 runs (26 atoms, 36 k-points): from 12 s (bands at 60 k-points) to 15 s (bands at 155 k-points) on 16 vCPUs (AMD EPYC), summing to 40 s.", "r²SCAN+SOC single point with band energies, 6 runs (26 atoms, 36 k-points): from 24 s (bands at 10 k-points) to 2.1 min (bands at 84 k-points) on 16 vCPUs (Intel Xeon), summing to 6.2 min.", "Gaussian-process model of a hybrid's correction to the bands, 3 runs: 2 to 3 s each on 4 vCPUs (AMD EPYC), summing to 7 s.", "HSE06+SOC single point with band energies, 2 runs (26 atoms, 18 k-points, light settings): 2.6 min (bands at 18 k-points) and 2.9 min (bands at 12 k-points) on 16 vCPUs (Intel Xeon).", "BoltzTraP2, band interpolation and Boltzmann transport (26 atoms, 18 bands, 294 irreducible k-points): 5 s on 4 vCPUs (AMD EPYC).", "BoltzTraP2, band interpolation and search for valleys (26 atoms, 18 bands, 294 irreducible k-points): 2 s on 4 vCPUs (AMD EPYC).", "Together these used 3.4 vCPU-hours."]}}